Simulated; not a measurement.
{"formula": "LiSr3MoO6", "space_group": "C2/c", "property": "magnetic ground state among collinear orders", "method": {"name": "r²SCAN+U (U = 2.7 eV on Mo)", "program": "dft", "known_error": "On oxides and halides with a U in our tests, it told rightly whether a magnet has a net moment or is an antiferromagnet in 158 of 184, missed measured ordered moments by 0.3 μB on average, and gave an order to 10 of 11 that really have none. Its competing phases and elements may have used any of our builds. Put on one zero, their energies agreed within 0.13 meV per atom in nine of ten, but about one magnetic run in fifty ended in another state."}, "notes": ["The moments are spins alone, and a site's is that within a sphere whose radius is about 0.4 of its atom's shortest bond. That holds only a third to three quarters of a 4d or 5d ion's spin.", "A label such as O2 counts that element's sites, in the structure's order.", "The gap in r²SCAN+U may be too narrow, but a U on Mo or W can also open a gap in a crystal that is really a metal.", "A U can give moments to a compound with one d electron that really has none, as it does the metal SrVO₃, and VO₂, whose ions really pair.", "With a U, an order of the d orbitals can distort a crystal far more than it really does."], "caution": "Some of these results are doubtful; see the notes after them.", "values": {"magnetic_order": "ferromagnetic", "kind_of_order_is_decided_in_this_method": true, "net_moment_μB_per_formula_unit": 1.0, "magnetisation_T": 0.077, "site_moments_μB": {"Mo": 0.52, "O2": 0.03}, "list_of_orders": [{"order": "parallel spins", "energy_meV_per_magnetic_atom": 0}, {"order": "spins opposed in none of the Mo–Mo pairs at 5.57 Å, half at 5.91 Å and half at 6.80 Å", "energy_meV_per_magnetic_atom": 0.8}, {"order": "spins opposed in none of the Mo–Mo pairs at 5.57 Å, 3/4 at 5.91 Å and 3/4 at 6.80 Å", "energy_meV_per_magnetic_atom": 1.1}, {"order": "spins opposed in none of the Mo–Mo pairs at 5.57 Å, all at 5.91 Å and all at 6.80 Å", "energy_meV_per_magnetic_atom": 1.5}, {"order": "spins opposed in all of the Mo–Mo pairs at 5.57 Å, none at 5.91 Å and all at 6.80 Å", "energy_meV_per_magnetic_atom": 1.8}]}, "structure": {"cell": {"a": 9.443, "b": 9.795, "c": 6.598, "beta": 93.95}, "sites": [["Li", "4e", 0, 0.7389, 0.25], ["Sr", "4e", 0, 0.3945, 0.25], ["Sr", "8f", 0.1748, 0.0699, 0.3941], ["Mo", "4c", 0.25, 0.25, 0], ["O", "8f", 0.0654, 0.1526, 0.0398], ["O", "8f", 0.1363, 0.4164, 0.9124], ["O", "8f", 0.2388, 0.1889, 0.7237]], "relaxed_in": "r²SCAN+U (U = 2.7 eV on Mo)", "starting_structure": "a guess, made by putting other elements into another crystal's structure, and relaxing or resizing it with learned potentials"}, "ground_state": {"method": "r²SCAN+U", "program": "dft", "energy_above_hull_meV_per_atom": 0}, "notes_on_the_results": {"notes": ["By their coarse meshes of k-points, the list's energies can be several meV off.", "The crystal's relaxation began in space group R-3c with 22 atoms in the primitive cell, and didn't keep that symmetry.", "This is the lowest state found from ten collinear starts. The list's distances and energies, per Mo, are from rougher runs with fewer k-points, on the structure relaxed from parallel spins. With the full k-points, and relaxed only where that promised a gain, the best other state lies 0.8 meV per Mo higher. The list leaves out further states, from +1.6 up.", "The electrons with a U may settle in several states, and this is the lowest that a search found in this cell. The orbitals with a U have less symmetry than the starting structure, and the atoms were free to follow. A run that starts from free atoms' orbitals, with high parallel spins, ends instead in a metal. That lies 17 meV per atom above the lowest state that a search of the orbitals finds, with both on a starting guess that a learned potential had relaxed and DFT hadn't."]}}